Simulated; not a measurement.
{"formula": "LiNiUSe3", "space_group": "P2_1/m", "property": "magnetic ground state among collinear orders", "method": {"name": "r²SCAN", "program": "dft", "known_error": "On compounds of Ce, Yb and the actinides in our tests, it told rightly whether a magnet has a net moment or is an antiferromagnet in 29 of 41, and gave moments to 30 of 43 that have no magnetic order. Its competing phases and elements may have used any of our builds. Put on one zero, their energies agreed within 0.13 meV per atom in nine of ten, but about one magnetic run in fifty ended in another state."}, "notes": ["The moments are spins alone, and a site's is that within a sphere whose radius is about 0.4 of its atom's shortest bond.", "A label such as Se1 counts that element's sites, in the structure's order.", "The values with spin–orbit coupling rest on a further run, with no atom moved and the spins started along c. All the others leave it out. A small change in an actinide's spin doesn't show that the coupling matters little.", "The polarisation is averaged over about 0.1 eV.", "Moments that are too large can reverse the polarisation's sign, as they do in iron.", "A partly filled 5f shell has several states in r²SCAN, and a calculation can end in one that is up to 0.1 eV per atom above the lowest, with another gap and another ranking of the magnetic orders.", "The moments on uranium are the spins alone, without the orbital moment, which opposes the spin and is usually as large or larger. The real moments on uranium, and their order, may be quite different, or they may vanish.", "In our tests r²SCAN made most magnetic metals' net moments too large, a few by over half. A weak moment can be several times too large, and even a large one may not be real.", "Without a U, r²SCAN can turn an insulating sulfide or selenide with moments into a metal, as r²SCAN did GaV₄S₈ in our tests, though most such metals had no gap in HSE06 either."], "caution": "Some of these results are doubtful; see the notes after them.", "values": {"magnetic_order": "ferrimagnetic", "kind_of_order_is_decided_in_this_method": false, "net_moment_μB_per_formula_unit": 1.07, "magnetisation_T": 0.098, "site_moments_μB": {"Ni": -0.79, "U": 2.03, "Se1": -0.08, "Se2": -0.13, "Se3": -0.08}, "spin_polarisation_at_fermi_level_percent": 69, "with_spin_orbit": {"sizes_of_spin_moments_μB": {"Ni": 0.78, "U": 1.87}, "net_spin_moment_μB_per_formula_unit": 0.95}, "without_it_on_the_same_k_points": {"sizes_of_spin_moments_μB": {"Ni": 0.8, "U": 2.03}, "net_spin_moment_μB_per_formula_unit": 1.06}, "list_of_orders": [{"order": "the ground state's order (spins opposed in all of the Ni–U pairs at 3.10 Å, none of the U–U pairs at 4.88 Å, all of the Ni–U pairs at 4.95 Å, all at 5.62 Å, none of the U–U pairs at 5.99 Å and all of the Ni–U pairs at 6.08 Å)", "energy_meV_per_magnetic_atom": -12.5}, {"order": "spins opposed in all of the Ni–U pairs at 3.10 Å, none of the U–U pairs at 4.88 Å, all of the Ni–U pairs at 4.95 Å, all at 5.62 Å, none of the U–U pairs at 5.99 Å and none of the Ni–U pairs at 6.08 Å", "energy_meV_per_magnetic_atom": -11.8}, {"order": "spins opposed in half of the Ni–U pairs at 3.10 Å, all of the U–U pairs at 4.88 Å, half of the Ni–U pairs at 4.95 Å, half at 5.62 Å, all of the U–U pairs at 5.99 Å and half of the Ni–U pairs at 6.08 Å (0.6 μB on Ni)", "energy_meV_per_magnetic_atom": -9.3}, {"order": "parallel spins (0.4 μB on Ni)", "energy_meV_per_magnetic_atom": 0}]}, "structure": {"cell": {"a": 7.884, "b": 3.863, "c": 8.577, "beta": 101.19}, "sites": [["Li", "2e", 0.1481, 0.25, 0.1472], ["Ni", "2e", 0.5778, 0.25, 0.5758], ["U", "2e", 0.6767, 0.25, 0.2398], ["Se", "2e", 0.0881, 0.25, 0.8343], ["Se", "2e", 0.2723, 0.25, 0.4856], ["Se", "2e", 0.5928, 0.25, 0.8608]], "relaxed_in": "r²SCAN", "starting_structure": "a calculated one from the Alexandria database"}, "ground_state": {"method": "r²SCAN", "program": "dft", "energy_above_hull_meV_per_atom": 46}, "notes_on_the_results": {"notes": ["By their coarse meshes of k-points, the list's energies can be several meV off.", "The magnetic order is undecided, since the lowest states are too close to rank with confidence. One of them has opposed spins and no net moment, and the values are for another. Spins are parallel out to 2.51 Å, and opposed in all of the Ni–U pairs at 3.13 Å and in all at 3.39 Å. The pairs that Se bridges at over 140° are Ni–Se–U at 5.60 Å (171°), all opposed.", "This is the lowest state found from 27 collinear starts. The list's distances and energies, per Ni or U atom, are from rougher runs with fewer k-points, on the structure relaxed from parallel spins. With the two compared states relaxed and with the full k-points, this state lies 14.6 meV per Ni or U atom below parallel spins. The list leaves out further states, from −7.9 up.", "It isn't a half-metal: the minority spin has a gap of 1.15 eV, but the Fermi level lies 0.12 eV below it. r²SCAN puts the filled 5f levels of uranium too high and the empty ones too low, which can close a gap, and then makes its magnetic order and spin polarisation unreliable."]}}